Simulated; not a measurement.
{"formula": "Y3SiN", "space_group": "Cmcm", "property": "Bader charges", "method": {"name": "r²SCAN, with Bader's analysis of the density", "program": "our DFT code", "known_error": "In our tests on over 100 crystals, our DFT code's and VASP's mean charges of an element differed by 0.01 e in the median, and by about 0.3 e at most, in perchlorates, where our DFT code's match a calculation with all the electrons."}, "notes": ["Sites are numbered by element in the order of the structure's list, and are given only where an element's atoms differ by 0.05 e or more.", "A Bader charge is not an oxidation state: in a salt it's usually smaller, and in an alloy it also counts how the atoms share the space.", "Our own script averages the atoms' charges, and gives any maximum of the density on a bond between two like atoms of a non-metal or metalloid to those atoms.", "Electrons between the atoms, as in an electride, count as an atom's unless the density has a maximum there."], "caution": "The crystal's structure or ground state is in some doubt; see the notes after the results.", "values": {"mean_charges_e": {"Y": 1.46, "Si": -2.27, "N": -2.04}, "charges_of_unlike_sites_e": {"Y1": 1.34, "Y2": 1.52}, "mean_basin_volumes_Å3": {"Y": 17.4, "Si": 34.7, "N": 16.7}, "electrons_outside_the_atoms_per_formula_unit": 0.07}, "structure": {"cell": {"a": 3.668, "b": 12.237, "c": 9.297}, "sites": [["Y", "4c", 0, 0.0569, 0.25], ["Y", "8f", 0, 0.3722, 0.0524], ["Si", "4c", 0, 0.7454, 0.25], ["N", "4a", 0, 0, 0]], "relaxed_in": "r²SCAN", "starting_structure": "a calculated one from the Alexandria database"}, "ground_state": {"method": "r²SCAN", "program": "our DFT code", "energy_above_hull_meV_per_atom": 81, "magnetic_order": "antiferromagnetic"}, "notes_on_the_results": {"notes": ["The density has maxima away from the nuclei, whose 0.07 electrons per formula unit belong to no atom.", "The remaining notes are on the crystal's structure and ground state.", "Only some starts reach its moments, and DFT often gives such a metal moments that the real one lacks, so this one's may not be real."]}, "run_times": {"this_property": ["Our DFT code, r²SCAN single point with Bader charges (20 atoms, 216 k-points, spin-polarised): 74 s on 16 vCPUs (AMD EPYC)."]}}